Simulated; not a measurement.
{"formula": "NbWMoMn", "space_group": "F-43m", "property": "orbital make-up of the electronic states", "method": {"name": "r²SCAN, with Löwdin's projections of the states", "program": "our DFT code", "known_error": "In our tests on 61 crystals, our DFT code and VASP agreed within 0.05 eV on a centre and 1 point on a share nine times in ten, but another choice of orbitals often changes a share by 10 to 60% of itself, and typically moves a centre by 0.1 eV, or by 0.3 for an early metal's d and 0.7 for a metal's p."}, "notes": ["Our DFT code projects the states on free atoms' orbitals, made orthogonal by Löwdin's method, and our own script averages over energy, so counts and shares are approximate.", "A shell's centre is the mean energy of the middle 80% of its filled states, over all its element's atoms, and its marks are the means around their 10% and 90% points. Its count includes its share of the bonds, so a formally empty shell has one too.", "Energies are from the Fermi level, and states are counted down to −12 eV, or −17 for Nb 4d, W 5d and Mo 4d. A shell may have gaps between its marks, so its centre is a mean and needn't be a level. Weight in a distant band can pull a mark far out, and the centre too.", "Densities of states are of both spins, and are converged to about 5%, except beside narrow peaks and in dips. Those at the Fermi level are averaged over about 0.1 eV, so beside a steep edge they take in its tail.", "The rest of the states lies in shells that aren't named, such as most elements' outer s, or in no orbital, as between the atoms. Most metals' empty p shells aren't projected on, so their neighbours' counts and shares take in part of that weight.", "These states are calculated without spin–orbit coupling, which would split W 5d."], "structure": {"cell": {"a": 6.209}, "sites": [["Nb", "4a", 0, 0, 0], ["W", "4b", 0.5, 0.5, 0.5], ["Mo", "4c", 0.25, 0.25, 0.25], ["Mn", "4d", 0.75, 0.75, 0.75]], "relaxed_in": "r²SCAN", "starting_structure": "a calculated one from the Alexandria database"}, "values": {"filled_shells": {"Nb 4d": {"electrons_per_atom": 4.2, "centre_eV": -2.92, "lower_mark_eV": -5.0, "upper_mark_eV": -1.2}, "W 5d": {"electrons_per_atom": 4.8, "centre_eV": -3.04, "lower_mark_eV": -4.7, "upper_mark_eV": -1.4}, "Mo 4d": {"electrons_per_atom": 5.4, "centre_eV": -2.85, "lower_mark_eV": -4.8, "upper_mark_eV": -1.0}, "Mn 3d": {"electrons_per_atom": 5.9, "centre_eV": -2.01, "lower_mark_eV": -3.8, "upper_mark_eV": -0.7}}, "states_at_the_fermi_level_per_eV_per_atom": 0.31, "mean_states_per_eV_per_atom_in_ranges_from_the_fermi_level": {"−1.5 to 0 eV": 0.79, "−0.3 to 0 eV": 0.21, "0 to 0.3 eV": 0.44, "0 to 1.5 eV": 1.19}, "shares_at_the_fermi_level_percent": {"Mn 3d": 24, "Mo 4d": 23, "Nb 4d": 19, "W 5d": 14, "the rest": 20}, "states_at_the_fermi_level_per_eV_per_atom_of_its_element": {"Nb 4d": 0.24, "W 5d": 0.18, "Mo 4d": 0.28, "Mn 3d": 0.3}}, "ground_state": {"method": "r²SCAN", "program": "our DFT code", "energy_above_hull_meV_per_atom": 139, "magnetic_order": "none"}, "notes_on_the_results": {"notes": ["Within 1.5 eV of the Fermi level the density of states, per eV and atom and averaged over about 0.1 eV, is highest (2.36) at +1.00 eV. It stays above half of that from +0.73 to +1.43 eV. Within 1.5 eV of the Fermi level it is lowest (0.20) at −0.15 eV."]}, "run_times": {"this_property": ["Our DFT code, r²SCAN single point with density of states (4 atoms, 10×10×10 k-mesh, 18×18×18 k-mesh for the density of states): 20 s on 4 vCPUs (Intel Xeon)."]}}